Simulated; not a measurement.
{"formula": "Sc6In3Ga", "space_group": "P2_1/m", "property": "electric field gradients and quadrupole couplings", "method": {"name": "r²SCAN", "program": "dft", "known_error": "In our tests on 74 crystals, none a known magnet or with a U, 83 quadrupole couplings lay typically 10% from the measured ones, but small ones can be far off, and in four salts with nearly degenerate d orbitals Fe's Mössbauer splittings were mostly 1.6 to 3 times too large."}, "notes": ["The gradients are for atoms at rest. Vzz is the tensor's principal value of largest size. A coupling is the size of eQVzz/h, for the isotope's tabulated quadrupole moment Q (Stone, IAEA, INDC(NDS)-0833, 2021). A site's number counts its element's sites in the structure's order.", "Spin–orbit coupling is left out, which can move the gradients at and beside In. In our tests it moved some heavy elements' by next to nothing, and Bi's in Bi₂Se₃ by over half.", "The gradients are those of the magnetic state, whose order, uneven filling of the orbitals or slight distortion can give a site a gradient or an asymmetry that the structure's symmetry forbids. Where it makes a site's atoms differ, the largest is given. An NQR line leaves out the hyperfine field of that order, which would split it.", "The remaining notes are on the crystal's structure and ground state.", "r²SCAN can give a metal moments that are too large, or that the real one lacks, and can choose the wrong order."], "caution": "Some of these results are doubtful; see the notes after them.", "structure": {"cell": {"a": 8.823, "b": 4.88, "c": 10.607, "beta": 104.58}, "sites": [["Sc", "2e", 0.0476, 0.25, 0.413], ["Sc", "2e", 0.2739, 0.25, 0.0017], ["Sc", "2e", 0.3638, 0.25, 0.3099], ["Sc", "2e", 0.4089, 0.25, 0.6157], ["Sc", "2e", 0.6479, 0.25, 0.1835], ["Sc", "2e", 0.8395, 0.25, 0.8186], ["In", "2e", 0.1267, 0.25, 0.7137], ["In", "2e", 0.7203, 0.25, 0.5229], ["In", "2e", 0.9702, 0.25, 0.1122], ["Ga", "2e", 0.5543, 0.25, 0.8832]], "relaxed_in": "r²SCAN", "starting_structure": "a calculated one from the Alexandria database"}, "values": {"sites": {"Sc1": {"Vzz_1e21_V_per_m2": 0.34, "asymmetry": 0.15, "isotope": "45Sc", "quadrupole_coupling_size_MHz": 1.83, "highest_NQR_line_MHz": 0.391}, "Sc2": {"Vzz_1e21_V_per_m2": -0.99, "asymmetry": 0.56, "isotope": "45Sc", "quadrupole_coupling_size_MHz": 5.28, "highest_NQR_line_MHz": 1.09}, "Sc3": {"Vzz_1e21_V_per_m2": -0.92, "asymmetry": 0.55, "isotope": "45Sc", "quadrupole_coupling_size_MHz": 4.9, "highest_NQR_line_MHz": 1.02}, "Sc4": {"Vzz_1e21_V_per_m2": 1.29, "asymmetry": 0.61, "isotope": "45Sc", "quadrupole_coupling_size_MHz": 6.85, "highest_NQR_line_MHz": 1.41}, "Sc5": {"Vzz_1e21_V_per_m2": 1.01, "asymmetry": 0.16, "isotope": "45Sc", "quadrupole_coupling_size_MHz": 5.39, "highest_NQR_line_MHz": 1.15}, "Sc6": {"Vzz_1e21_V_per_m2": -1.01, "asymmetry": 0.63, "isotope": "45Sc", "quadrupole_coupling_size_MHz": 5.37, "highest_NQR_line_MHz": 1.1}, "In1": {"Vzz_1e21_V_per_m2": 3.17, "asymmetry": 0.48, "isotope": "115In", "quadrupole_coupling_size_MHz": 59.2, "highest_NQR_line_MHz": 9.69}, "In2": {"Vzz_1e21_V_per_m2": -9.18, "asymmetry": 0.56, "isotope": "115In", "quadrupole_coupling_size_MHz": 171, "highest_NQR_line_MHz": 27.8}, "In3": {"Vzz_1e21_V_per_m2": -7.22, "asymmetry": 0.21, "isotope": "115In", "quadrupole_coupling_size_MHz": 135, "highest_NQR_line_MHz": 22.4}, "Ga": {"Vzz_1e21_V_per_m2": 1.13, "asymmetry": 0.98, "isotope": "69Ga", "quadrupole_coupling_size_MHz": 4.68, "highest_NQR_line_MHz": 2.69}}}, "ground_state": {"method": "r²SCAN", "program": "dft", "energy_above_hull_meV_per_atom": 70, "magnetic_order": "ferromagnetic"}, "notes_on_the_results": {"notes": ["By Löwdin's projections, Ga's p orbital along the axis of Vzz holds 0.90 electrons, and the two across it 0.96 each on average. These counts move charge from anions to cations, so they compare only between sites with like neighbours, and to about 0.03 electron. In our tests an imbalance of under 0.2 electron followed the gradient poorly.", "At Sc1, Sc2, Sc3, Sc4, Sc5, Sc6, In1, In2 and In3, a coarser mesh of k-points may change the gradient by up to a quarter, or by 0.04 × 10²¹ V/m² where it is small.", "Where the asymmetry is near 1, Vzz's sign and axis say little."]}, "run_times": {"this_property": ["r²SCAN single point with electric field gradients, 2 runs (20 atoms, spin-polarised): 2.3 min (200 k-points) and 4.3 min (420 k-points) on 16 vCPUs (Intel Xeon).", "r²SCAN single point (20 atoms, 200 k-points, spin-polarised): 2.5 min on 16 vCPUs (Intel Xeon).", "Together these used 2.4 vCPU-hours."]}}